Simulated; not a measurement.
{"formula": "LaRhP2", "space_group": "R-3m", "property": "Bader charges", "method": {"name": "r²SCAN, with Bader's analysis of the density", "program": "our DFT code", "known_error": "In our tests on over 100 crystals, our DFT code's and VASP's mean charges of an element differed by 0.01 e in the median, and by about 0.3 e at most, in perchlorates, where our DFT code's match a calculation with all the electrons."}, "notes": ["A Bader charge is not an oxidation state: in a salt it's usually smaller, and in an alloy it also counts how the atoms share the space.", "Our own script averages the atoms' charges, and gives any maximum of the density on a bond between two like atoms of a non-metal or metalloid to those atoms.", "Electrons between the atoms, as in an electride, count as an atom's unless the density has a maximum there."], "caution": "The crystal's structure or ground state is in some doubt; see the notes after the results.", "structure": {"cell": {"a": 3.928, "c": 16.813}, "sites": [["La", "3a", 0, 0, 0], ["Rh", "3b", 0, 0, 0.5], ["P", "6c", 0, 0, 0.2243]], "relaxed_in": "r²SCAN", "starting_structure": "a calculated one from the Alexandria database"}, "values": {"mean_charges_e": {"La": 1.57, "Rh": -0.11, "P": -0.73}, "mean_basin_volumes_Å3": {"La": 20.5, "Rh": 16.8, "P": 18.8}}, "ground_state": {"method": "r²SCAN", "program": "our DFT code", "energy_above_hull_meV_per_atom": 90, "magnetic_order": "none"}, "notes_on_the_results": {"notes": ["The remaining notes are on the crystal's structure and ground state.", "The ground state's bands, in r²SCAN, touch or overlap only slightly, and that functional can close a real gap."]}, "run_times": {"this_property": ["Our DFT code, r²SCAN single point with Bader charges (4 atoms, 2,916 k-points): 17 s on 4 vCPUs (AMD EPYC)."]}}